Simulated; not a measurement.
{"formula": "Y3GeN2", "space_group": "P6_3/mmc", "property": "relaxed structure and formation energy", "method": {"name": "r²SCAN", "program": "dft", "known_error": "On compounds other than oxides and halides in our tests, it missed measured formation enthalpies by 0.06 eV per atom and volumes by 1.6% on average. Its competing phases and elements may have used one too. Put on one zero, their energies agreed within 0.13 meV per atom in nine of ten, but about one magnetic run in fifty ended in another state."}, "notes": ["A learned potential took the relaxation's first steps, and DFT finished it. No distortion of lower symmetry was looked for, except any that an order of spins or orbitals brings, so the crystal may be unstable against one.", "The hull is built from a list of measured and predicted phases of these elements, in the same method. Most of those were relaxed by a learned potential and then loosely by DFT, which in a few left the potential's cell as it was.", "In our tests the cohesive energies of 22 transition metals missed by 0.4 eV per atom on average, and a compound carries its elements' errors in proportion.", "The states at the Fermi level are averaged over about 0.1 eV.", "A label such as Y1 counts that element's sites, in the structure's order.", "The formation energy is relative to hcp Y (ferromagnetic in r²SCAN, unlike the real metal; the moments lower that metal by about 40 meV per Y atom), diamond Ge and N₂ molecules.", "Our list of phases has no other structure of this formula, so none was compared."], "values": {"formation_energy_eV_per_atom": -1.526, "energy_above_hull_meV_per_atom": 106, "cohesive_energy_eV_per_atom": 5.83, "band_gap_eV": 0.0, "states_at_fermi_level_per_eV_per_atom": 0.17, "unenhanced_sommerfeld_coefficient_mJ_per_K2_per_mol_of_atoms": 0.39, "density_g_per_cm3": 5.76, "volume_Å3_per_atom": 17.64, "magnetic_order": "none", "dimensions_of_bonding": 3, "is_polar": false, "nearest_neighbours_Å": {"Y–N": 2.39, "Y–Ge": 3.03}, "neighbours": {"Y1": "6 N at 2.49 Å and 12 Y (6 at 3.39 and 6 at 3.50 Å) [YN₆ octahedron]", "Y2": "3 N at 2.39 Å, 3 Ge at 3.03 Å and 9 Y (3 at 3.39 and 6 at 3.50 Å)", "Ge": "6 Y at 3.03 Å [distorted trigonal prism]", "N": "6 Y (3 at 2.39 and 3 at 2.49 Å) [NY₆ octahedron]"}, "shortest_distances_of_other_pairs_Å": {"Ge–Ge": 3.5}, "lowest_mixture_of_other_formulas": [{"formula": "YN", "space_group": "Fm-3m", "share_of_atoms": 0.667, "formation_energy_eV_per_atom": -1.959, "structure_is_from": "the Materials Project"}, {"formula": "YGe", "space_group": "Cmcm", "share_of_atoms": 0.333, "formation_energy_eV_per_atom": -0.977, "structure_is_from": "the Materials Project"}], "energy_above_that_mixture_meV_per_atom": 106}, "structure": {"cell": {"a": 3.501, "c": 19.948}, "sites": [["Y", "2a", 0, 0, 0], ["Y", "4f", "1/3", "2/3", 0.1367], ["Ge", "2b", 0, 0, 0.25], ["N", "4f", "1/3", "2/3", 0.5726]], "relaxed_in": "r²SCAN", "before_relaxation": {"source": "a calculated one from the Open Quantum Materials Database", "space_group": "P6_3/mmc", "cell": {"a": 3.494, "c": 20.045}, "sites": [["Y", "2a", 0, 0, 0], ["Y", "4f", "1/3", "2/3", 0.1365], ["Ge", "2b", 0, 0, 0.25], ["N", "4f", "1/3", "2/3", 0.5727]]}}, "notes_on_the_results": {"notes": ["Through its 6 N, Y1 shares edges with 12 Y, and corners with 6 Y (Y–N–Y 177°). Through its 3 N, Y2 shares edges with 3 Y, and corners with 9 Y (Y–N–Y 94 to 177°). That count leaves out Ge.", "No lower state came from starting with parallel spins."]}, "run_times": {"relaxation_and_ground_state": ["The learned potential PET-MAD, first guess at the structure, which DFT may not use (12 atoms): 11 s on 4 vCPUs (Intel Xeon).", "r²SCAN single point, 5 runs (12 atoms): from 6 s (200 k-points, light settings) to 28 s (588 k-points) on 4 vCPUs (Intel Xeon), summing to 87 s.", "r²SCAN relaxation (12 atoms, 242 k-points, 5 steps): 14 s on 4 vCPUs (Intel Xeon 6975P-C).", "r²SCAN single point with band energies (12 atoms, 242 k-points, bands at 135 k-points): 10 s on 16 vCPUs (AMD EPYC).", "Together these used 10 vCPU-minutes."]}}